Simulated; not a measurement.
{"formula": "Sr2VO4", "space_group": "P2_1/c", "property": "Bader charges", "method": {"name": "r²SCAN+U (U = 1 eV on V), with Bader's analysis of the density", "program": "our DFT code", "known_error": "In our tests on over 100 crystals, our DFT code's and VASP's mean charges of an element differed by 0.01 e in the median, and by about 0.3 e at most, in perchlorates, where our DFT code's match a calculation with all the electrons."}, "notes": ["A Bader charge is not an oxidation state: in a salt it's usually smaller, and in an alloy it also counts how the atoms share the space.", "Our own script averages the atoms' charges, and gives any maximum of the density on a bond between two like atoms of a non-metal or metalloid to those atoms.", "The remaining notes are on the crystal's structure and ground state.", "r²SCAN+U can choose the wrong magnetic order, or give one to a crystal that really has none.", "A U can give moments to a compound with one d electron that really has none, as it does the metal SrVO₃, and VO₂, whose ions really pair."], "caution": "The crystal's structure or ground state is in some doubt; see the notes after the results.", "structure": {"cell": {"a": 5.978, "b": 7.307, "c": 10.887, "beta": 116.88}, "sites": [["Sr", "4e", 0.012, 0.0061, 0.2996], ["Sr", "4e", 0.2965, 0.6536, 0.568], ["V", "4e", 0.3513, 0.218, 0.5835], ["O", "4e", 0.1404, 0.1641, 0.1332], ["O", "4e", 0.2694, 0.5148, 0.0719], ["O", "4e", 0.2783, 0.1619, 0.9249], ["O", "4e", 0.3159, 0.7398, 0.814]], "relaxed_in": "r²SCAN+U (U = 1 eV on V)", "starting_structure": "a guess, made by putting other elements into another crystal's structure, and relaxing or resizing it with learned potentials"}, "values": {"mean_charges_e": {"Sr": 1.62, "V": 2.02, "O": -1.31}, "mean_basin_volumes_Å3": {"Sr": 16.8, "V": 8.5, "O": 16.0}}, "ground_state": {"method": "r²SCAN+U", "program": "our DFT code", "energy_above_hull_meV_per_atom": 20, "magnetic_order": "antiferromagnetic", "kind_of_order_is_decided_in_this_method": false}, "notes_on_the_results": {"notes": ["The remaining notes are on the crystal's structure and ground state.", "Another structure of this formula, a measured one (COD 1008477) in space group I4/mmm, lies 20 meV per atom below the crystal.", "The magnetic order is undecided, since the lowest states are too close to rank with confidence.", "The gap depends on the order: in r²SCAN+U and on the same k-points, another state, with a net moment of 1.0 μB per formula unit, has a gap that is 0.17 eV narrower."]}, "run_times": {"this_property": ["Our DFT code, r²SCAN+U single point with Bader charges (28 atoms, 90 k-points, spin-polarised): 1.9 min on 16 vCPUs (AMD EPYC)."]}}